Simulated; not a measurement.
{"film": "amorphous InGaZnO₄ (cooled at 270 K/ps)", "defect": "one added H", "method": "Plane-wave PAW DFT in VASP 6.6.1, with the potentials In_d, Ga_d_GW, Zn, O and H, at 450 eV, in a periodic amorphous cell of about 72 metal atoms, made self-consistent at the one k-point (¼, ¼, ¼). Each run begins with a rough one in PBEsol, which in a charged cell gives a BRMIX warning, as it starts from neutral atoms. Every run is a single point at a structure that r²SCAN relaxed in our DFT code, in a cell that a learned potential had quenched. A defect's structure is a minimum from a search about one site. It needn't be the lowest there, nor its charge the stable one. The cell has one defect for about 100 O, and a uniform background cancels any charge. Its O are matched to the perfect film's by the least movement, which also names any vacant site, and a distance from the defect is from the nearest of that site and its H. The O K edge is the absorption of X-rays by one O's 1s electron, in the dipole approximation, as the mean of three polarisations. The cell is made self-consistent, without spin, with a whole 1s electron or half of one taken from that O and from the cell, in the meta-GGA r²SCAN or LAK. With that density held, the empty levels are found at four special k-points. A line's energy is its level, plus the cost in total energy of the whole hole in the same functional, plus one constant for each method, which puts crystalline ZnO's highest peak at 537.6 eV, the median of seven published spectra, which span 1.1 eV. Lines are Gaussians, 1 eV wide at half height, and there are no vibrations or excitations of a second electron. Everything is for 528 to 548 eV. The edge is where the cross-section first reaches 0.25 Mb, the mean energy is weighted by it, and a peak is a maximum that stands out by 3% of the highest. An initial-state shift is the depth of r²SCAN's 1s level with no hole, less the mean in the perfect cell. For that, the levels of the half of the atoms that lie furthest from the defect are aligned with the perfect cell's. The O is the hydroxyl's, or at a vacancy the one within 4 Å whose level the vacancy changes most, up or down. It's compared with the O at the same site of the perfect film. A film's spectrum would be the mean over all its O. The initial-state shifts aren't corrected for the charged defect's periodic images or background. In, Ga and Zn count as bonded to O within 2.65, 2.35 and 2.5 Å, and to H within 2.45, 2.2 and 2.25, and H to O within 1.3.", "film's_making": "The film is modelled by 8 cubic, periodic and stoichiometric cells of 168 atoms, with no surface and no hydrogen of their own. A learned potential cooled each from a melt, at 270 K/ps from 1,900 to 700 K, at no pressure. r²SCAN relaxed the cells to zero pressure, though a cube keeps a shear stress of about 1 GPa, and aged them: it put a vacancy (neutral, and +2) or a proton at each O, or a hydride beside each metal atom, relaxed, undid that and relaxed again, and kept any form that was over 0.04 eV lower with no O–O or metal–metal bond. A wider search can still find lower ones. A sputtered or ALD film isn't made so, and its structure may differ.", "known_errors": "At three sites in r²SCAN with a whole hole, a 3×3×3 mesh in place of the four k-points changed the cross-section by 1% on average, and moved the edge and peaks by at most 0.1 eV, though a faint peak can come or go. No larger cell was tried, and no second code has repeated a spectrum.", "lab_check": "Six measured peaks of crystalline β-Ga₂O₃, In₂O₃ and Mg(OH)₂ were compared with our nearest ones. On the scale that we had fixed beforehand, from the highest peaks of ZnO and MgO, r²SCAN's with a whole hole were 1.0 eV off on average, or 30% of the peaks' spacing, which misses our bar of 15%. That matched different peaks of MgO, so after seeing the spectra we set the scale here on ZnO alone. On it the miss is 0.5 eV (15%) with a whole hole in either functional, which is no fresh test. Half a hole does as well on the oxides, but gives no separate first peak in the hydroxide. The heights weren't checked, and we found no measured spectrum of a film like these or of a defect.", "series": "O K edges: added H atoms in amorphous InGaZnO₄ (cooled at 270 K/ps)", "cell": {"name": "cell 2, site 107", "atoms_with_no_defect": "In24 Ga24 Zn24 O96", "side_Å": 13.05, "film's_density_g/cm³": 5.75}, "charge": "+1", "hydrogen_is": "a hydroxyl", "atoms_within_4_Å_of_the_defect_or_described_below,_by_their_numbers_in_this_cell,_xyz_in_Å": "H 168: 0.00 0.00 0.00; O 119: -0.42 -0.15 -0.88; O 107: 1.15 0.93 0.75; Zn 71: -2.22 -0.34 -0.48; Zn 60: 1.09 -0.49 -2.07; Ga 35: 1.08 2.07 -0.77; Ga 44: 2.69 -0.22 0.79; O 115: 2.77 -0.82 -0.98; O 106: -2.40 -1.74 0.86; O 75: -1.48 2.06 1.82; O 74: -0.51 3.02 -0.77; In 14: 0.52 1.64 2.70; O 113: 2.14 -1.63 1.88; O 77: 1.58 1.46 -2.50; O 128: 0.11 -3.37 0.12; O 95: -0.50 -0.36 -3.69; Ga 41: 1.63 -3.25 1.14; Ga 25: -1.57 -3.41 0.91; Ga 40: -1.04 3.68 0.91; O 90: 1.50 -2.15 -2.95; O 102: -3.89 0.44 -0.76; O 89: 2.41 3.18 -0.13", "about_this_form": ["A wider search in r²SCAN has since found a lower form at this site and charge."], "O": "atom 119", "is": "a hydroxyl's O", "neighbours_(and_how_many_O_each_metal_has)": "Zn at 1.86 Å (3 O), Zn at 1.96 Å (5 O); H at 0.983 Å", "from_the_defect_Å": 0.98, "in_the_perfect_film": "Zn at 1.84 Å (3 O), Ga at 1.89 Å (5 O), Zn at 1.92 Å (4 O)", "moved_from_there_Å": 0.65, "initial-state_shift_in_r²SCAN_eV": 0.45, "of_which_the_change_from_the_perfect_film_eV": 1.13, "absorption_in_the_perfect_film": {"cross-section_in_Mb_at_every_0.5_eV_from_528_eV": {"r²SCAN, whole hole": "0.00 0.00 0.00 0.00 0.01 0.03 0.08 0.18 0.35 0.58 0.75 0.86 0.97 0.97 0.91 0.74 0.55 0.51 0.50 0.47 0.46 0.49 0.52 0.53 0.50 0.51 0.55 0.58 0.60 0.57 0.60 0.60 0.52 0.52 0.58 0.60 0.56 0.50 0.46 0.45 0.43", "r²SCAN, half a hole": "0.00 0.00 0.00 0.01 0.03 0.07 0.12 0.19 0.30 0.46 0.63 0.84 0.94 1.01 1.09 0.91 0.73 0.66 0.61 0.58 0.57 0.58 0.59 0.57 0.54 0.57 0.65 0.68 0.64 0.68 0.73 0.64 0.58 0.64 0.69 0.70 0.66 0.59 0.57 0.55 0.51", "LAK, whole hole": "0.00 0.00 0.00 0.00 0.01 0.04 0.11 0.24 0.42 0.62 0.75 0.86 0.95 0.93 0.82 0.63 0.51 0.49 0.47 0.45 0.45 0.47 0.51 0.51 0.48 0.49 0.52 0.57 0.59 0.57 0.60 0.57 0.50 0.53 0.59 0.58 0.53 0.47 0.43 0.43 0.42"}, "peaks_in_eV_(and_Mb)": {"r²SCAN, whole hole": "534.2 (0.98), 539.3 (0.53), 543.2 (0.62), 545.3 (0.60)", "r²SCAN, half a hole": "534.9 (1.09), 541.4 (0.69), 542.9 (0.74), 545.3 (0.71)", "LAK, whole hole": "534.1 (0.96), 539.3 (0.51), 543.1 (0.60), 545.1 (0.59)"}, "edge_eV": {"r²SCAN, whole hole": 531.73, "r²SCAN, half a hole": 531.79, "LAK, whole hole": 531.54}, "mean_energy_eV": {"r²SCAN, whole hole": 539.23, "r²SCAN, half a hole": 539.47, "LAK, whole hole": 539.15}}, "absorption_with_the_defect": {"cross-section_in_Mb_at_every_0.5_eV_from_528_eV": {"r²SCAN, whole hole": "0.00 0.00 0.00 0.00 0.00 0.00 0.00 0.00 0.02 0.07 0.18 0.34 0.43 0.47 0.58 0.78 0.96 1.16 1.40 1.27 0.97 0.76 0.69 0.84 0.91 0.77 0.68 0.65 0.61 0.53 0.46 0.42 0.38 0.39 0.42 0.41 0.37 0.35 0.37 0.37 0.37", "r²SCAN, half a hole": "0.00 0.00 0.00 0.00 0.00 0.00 0.00 0.01 0.04 0.09 0.17 0.26 0.33 0.37 0.45 0.56 0.61 0.79 1.11 1.24 1.17 0.93 0.85 0.97 0.92 0.78 0.77 0.84 0.91 0.89 0.78 0.62 0.53 0.57 0.58 0.52 0.47 0.47 0.46 0.44 0.41", "LAK, whole hole": "0.00 0.00 0.00 0.00 0.00 0.00 0.00 0.00 0.03 0.09 0.21 0.37 0.45 0.52 0.62 0.77 0.99 1.21 1.31 1.13 0.88 0.71 0.67 0.80 0.87 0.75 0.68 0.67 0.61 0.51 0.44 0.42 0.39 0.38 0.41 0.40 0.37 0.36 0.36 0.35 0.36"}, "peaks_in_eV_(and_Mb)": {"r²SCAN, whole hole": "537.1 (1.41), 539.9 (0.92), 545.1 (0.43)", "r²SCAN, half a hole": "537.6 (1.24), 539.6 (0.98), 542.2 (0.91), 544.8 (0.59)", "LAK, whole hole": "536.9 (1.32), 539.9 (0.88)"}, "edge_eV": {"r²SCAN, whole hole": 533.22, "r²SCAN, half a hole": 533.42, "LAK, whole hole": 533.11}, "mean_energy_eV": {"r²SCAN, whole hole": 539.55, "r²SCAN, half a hole": 540.29, "LAK, whole hole": 539.49}}, "change_from_the_perfect_film_eV": {"edge": {"r²SCAN, whole hole": 1.49, "r²SCAN, half a hole": 1.63, "LAK, whole hole": 1.57}, "mean energy": {"r²SCAN, whole hole": 0.32, "r²SCAN, half a hole": 0.82, "LAK, whole hole": 0.34}}, "run_times": ["r²SCAN ground state, with core levels and field gradients, in VASP, 2 runs (168 to 169 atoms): 747 to 799 s each on 16 vCPUs (AMD EPYC).", "r²SCAN single point with a core hole, and its absorption at that density, in VASP, 2 runs (168 to 169 atoms): 1,444 to 2,085 s each on 16 vCPUs (AMD EPYC, Intel Xeon).", "r²SCAN single point with half a core hole, and its absorption at that density, in VASP, 2 runs (168 to 169 atoms): 1,930 to 3,134 s each on 16 vCPUs (AMD EPYC, Intel Xeon).", "LAK single point with a core hole, and its absorption at that density, in VASP, 2 runs (168 to 169 atoms): 2,385 to 3,232 s each on 16 vCPUs (AMD EPYC).", "LAK ground state, with core levels and field gradients, in VASP, 2 runs (168 to 169 atoms): 826 to 852 s each on 16 vCPUs (AMD EPYC, Intel Xeon)."]}